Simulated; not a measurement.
{"formula": "Cu2HfTe2S", "space_group": "C2/m", "property": "electronic permittivity and Born charges", "method": {"name": "HSE06 perturbation theory, with the ions held, on the structure from r²SCAN", "program": "dft", "known_error": "In our tests of HSE06 on 19 crystals without moments, the electronic permittivity was typically 2% from the measured one, and at worst 35% too low."}, "notes": ["The structure's stability wasn't tested in HSE06.", "The values leave out spin–orbit coupling.", "The remaining notes are on the crystal's structure and ground state.", "r²SCAN puts Cu's and Ag's filled d levels too high, so such a compound's gap is typically 0.6 to 1.1 eV too narrow, and can close."], "caution": "Some of these results are doubtful; see the notes after them.", "values": {"electronic_permittivity": null, "refractive_index": null, "principal_refractive_indices": null, "birefringence": null, "reflectance_below_the_gap": null, "electronic_polarisability_Å3_per_formula_unit": null, "electronic_permittivity_tensor": null, "born_charges_e": null}, "structure": {"cell": {"a": 19.547, "b": 3.986, "c": 7.227, "beta": 98.42}, "sites": [["Cu", "4i", 0.0415, 0, 0.1614], ["Cu", "4i", 0.2872, 0, 0.5772], ["Hf", "4i", 0.3608, 0, 0.9498], ["Te", "4i", 0.2505, 0, 0.2161], ["Te", "4i", 0.4209, 0, 0.625], ["S", "4i", 0.083, 0, 0.8789]], "relaxed_in": "r²SCAN", "starting_structure": "a calculated one from the Open Quantum Materials Database"}, "ground_state": {"method": "r²SCAN", "program": "dft", "energy_above_hull_meV_per_atom": 26, "magnetic_order": "none"}, "notes_on_the_results": {"notes": ["Those differ slightly, which adds to the error of any difference between the runs, and can by itself fail a check.", "The numbers that follow are only as calculated, and are too unsure to count as results. The response to a field didn't converge with the k-points of our usual mesh, and no finer one was run.", "Electronic permittivity ε∞, with the ions held: 9.81 along b, and from 8.12 to 8.49 in the plane of a and c, with a mean of 8.81. Well below the gap and above the vibrations, the mean gives a refractive index of 2.967, and the birefringence is 0.282.", "Born charges in e, as means over directions: Cu1 +0.31 (principal values +0.06, +0.11 and +0.76), Cu2 +0.67 (principal values +0.39, +0.77 and +0.87), Hf +3.72 (principal values +2.67, +3.10 and +5.38), Te1 −1.87 (principal values −2.35, −1.89 and −1.37), Te2 −0.77 (principal values −1.19, −0.62 and −0.49), S −2.06 (principal values −3.37, −1.98 and −0.84).", "Where the gap without exact exchange is narrow or closed, as it is here, HSE06's electronic permittivity can be far off."]}, "run_times": {"this_property": ["HSE06 single point (12 atoms, 36 k-points): 34 s on 16 vCPUs (Intel Xeon).", "HSE06 DFPT permittivity and Born charges with their ground state (12 atoms, 36 k-points): 21 min on 32 vCPUs (Intel Xeon).", "r²SCAN DFPT permittivity and Born charges with their ground state (12 atoms, 36 k-points): 3.9 min on 16 vCPUs (Intel Xeon).", "r²SCAN DFPT permittivity and Born charges with their ground state (12 atoms, 144 k-points, 1,024-point k-mesh for the density and further k-points of its own for the field's response): 2.1 min on 32 vCPUs (Intel Xeon).", "Together these used 13 vCPU-hours."]}}